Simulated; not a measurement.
{"material": "amorphous Hf₂Si₂O₅N₂", "defect": "B in place of Si", "method": "These results are calculated by density functional theory, in the hybrid HSE06 unless a key names another functional. The film is modelled by 6 periodic cells, with no surface, which were chosen from 12 for a low energy, a wide gap and few dangling bonds. First the learned potential PET-MAD-S 1.6 quenched them from the melt at about 70 K/ps, with springs to keep hot anions from pairing. r²SCAN then aged each by keeping whichever of over 100 local disturbances lowered it, and r²SCAN+rVV10 relaxed it to zero stress. Plain r²SCAN then relaxed its atoms once more. Each site is a random Si atom of a cell. The film only relaxes about the defect, and isn't melted or annealed with it, so an impurity that was there during growth may be bonded otherwise. Our plane-wave PAW DFT code relaxed each charge at fixed volume and spin, first in r²SCAN (500 eV) from distorted starts and from the neighbouring charges' structures, and then in HSE06 (450 eV) from the best of those, at Γ. Spin–orbit coupling and zero-point motion are left out. Charged cells have Kumagai and Oba's correction, and vertical levels that of Gake et al., both in our own code, with the film's dielectric constants from perturbation theory in r²SCAN, at Γ in one to three of its cells.", "known_error": "In our tests, mostly on vacancies, H and main-group guests in oxides and nitrides, a site's thermodynamic level in HSE06 moved by 0.05 eV in VASP at the same structures (root mean square), by 0.2 in a cell four times as large, and by 0.2 with 60% more starts, which moved a mean of six sites by 0.1. Most hardly moved, and a few by 1 eV or more. Those starts moved HSE06's vertical levels by 0.4 eV, and formation energies in both HSE06 and r²SCAN by 0.2, apart from two sites in Si₃N₄. Where we compared them, HSE06's gaps of such cells lay from about 1.5 eV under measured ones (SiO₂ and AlN) to about 1 over (Nb₂O₅), so whether a level near an edge is in a real film's gap isn't settled.", "check_against_measurements": "We found no measured level of an identified defect in an amorphous nitride. In HSE06, eleven vertical levels in amorphous oxides were 0.9 eV from measured absorption, photoemission and detrapping energies (root mean square), which misses our bar of 0.6, though an absorption also has the attraction that these leave out. The error in a change was 1.2 eV, against 2.1 for predicting none. HSE06's thermodynamic levels in two silicate glasses failed against redox potentials in melts: under 80% of pairs were in order, and changes were worse than predicting none. A melt compensates each charge and these cells don't, and the errors follow the defect's charge, by about 1 eV for each unit.", "definitions": "A level is the Fermi level at which two relaxed charges are equal in energy, whatever barrier lies between them. A vertical level keeps the atoms of its first charge, and has no attraction between electron and hole. Each method's edges are its own highest filled and lowest empty levels of the same cell with nothing added. They can be tail states, and they and the film's own traps can lie on the miscoordinated atoms that a fast quench leaves. U is the level at which a charge gains an electron less that at which it loses one. It is given only at sites where every carrier is on or beside the defect, and the spin on the B changes in both steps with no bond between anions made or broken, so its mean needn't be the difference of the mean levels. A carrier counts as spread if under about half of it lies in a sphere of 15 atoms' volume. So small a cell can't hold a shallow, hydrogen-like state. A state with no unpaired electron is spin-restricted. Each method has its own state of each charge, which is the lowest that it found, except that one with a spread carrier has to be 0.7 eV lower to count, and one with a carrier trapped elsewhere 0.5 eV. Charges that weren't tried can be lower, as the film itself can trap further carriers. A bond is any contact within 0.45 Å of the covalent radii's sum that no third atom bridges at over 80°. Formation energies have the Fermi level at the method's own valence edge, and exchange atoms with α-rhombohedral B and Si. They leave out what the glass itself gained, where undoing the defect shows a gain. If the B held all the change, its formal valence would be the charge plus 4. An atom's spin or share is that in its Voronoi cell.", "charges_tried": ["0", "−1"], "site": "4 of 6", "place_angstrom": [2.67, 4.69, 4.55], "bonds_of_the_Si_that_was_there_in_r2scan": "O at 1.62, O at 1.63, N at 1.73, N at 1.73 Å", "the_host_cells_atoms_by_number_of_bonds_in_r2scan": {"Hf": {"5": 7, "6": 10, "7": 2, "9": 1}, "N": {"3": 12, "4": 8}, "O": {"2": 21, "3": 29}, "Si": {"4": 19, "5": 1}}, "structure_before_relaxing_made_from_the_r2scan_host": {"lattice_angstrom": [[10.876, -0.064, -0.208], [-0.064, 11.077, -0.252], [-0.207, -0.256, 11.695]], "positions_angstrom": {"Hf1": [4.78, 10.76, 4.33], "Hf2": [4.6, 4.97, 7.13], "Hf3": [8.33, 6.34, 6.22], "Hf4": [5.16, 3.08, 9.85], "Hf5": [0.09, 10.51, 6.63], "Hf6": [8.18, 7.62, 2.85], "Hf7": [7.34, 10.61, 2.22], "Hf8": [6.65, -0.38, 10.93], "Hf9": [1.3, 1.28, 0.93], "Hf10": [2.22, 3.99, 10.44], "Hf11": [4.92, 8.63, 1.07], "Hf12": [3.78, 6.69, 9.64], "Hf13": [10.32, 2.46, 8.62], "Hf14": [0.69, 7.73, 10.58], "Hf15": [10.52, 0.1, 3.29], "Hf16": [7.01, 2.77, 0.82], "Hf17": [1.5, 6.82, 6.31], "Hf18": [8.03, 11.08, 7.68], "Hf19": [4.77, 5.28, 1.6], "Hf20": [4.99, 7.99, 6.64], "N21": [1.23, 8.74, 6.93], "N22": [5.94, 4.15, 11.49], "N23": [5.22, 6.91, -0.14], "N24": [10.38, 5.94, 6.03], "N25": [1.42, 2.44, 9.31], "N26": [2.34, 0.2, 10.92], "N27": [2.92, 3.88, 3.04], "N28": [2.6, 6.42, 4.58], "N29": [2.5, 8.68, 9.62], "N30": [9.64, 3.83, 10.02], "N31": [3.97, 4.68, 9.17], "N32": [8.99, 10.16, 6.06], "N33": [3.35, 6.75, 7.4], "N34": [7.63, 6.15, 10.36], "N35": [4.21, 8.77, 4.86], "N36": [0.73, 7.76, 0.91], "N37": [2.93, 9.2, 0.6], "N38": [7.1, 5.98, 1.68], "N39": [9.95, 5.52, 0.33], "N40": [0.99, 3.45, 0.55], "O41": [4.41, 1.54, 3.95], "O42": [8.0, 5.79, 4.16], "O43": [3.06, 1.56, 1.74], "O44": [8.05, 7.36, 7.91], "O45": [10.43, 0.84, 11.08], "O46": [8.97, 2.98, 0.71], "O47": [1.92, 6.05, 10.22], "O48": [5.91, 6.26, 6.28], "O49": [10.16, 6.56, 9.58], "O50": [6.83, 10.48, 4.31], "O51": [2.95, 5.06, 0.72], "O52": [0.26, 1.72, 2.59], "O53": [1.83, -0.13, 8.32], "O54": [3.73, 4.13, 5.65], "O55": [3.91, 1.2, 8.81], "O56": [4.19, 7.27, 2.45], "O57": [6.6, 0.81, 1.16], "O58": [8.64, 1.17, 3.49], "O59": [5.48, 5.11, 3.51], "O60": [5.2, 10.19, 2.43], "O61": [0.64, 0.15, 5.17], "O62": [4.99, 0.52, 6.43], "O63": [2.11, 8.69, 3.16], "O64": [3.95, 9.69, 7.68], "O65": [9.67, 3.47, 4.57], "O66": [7.55, 3.47, 2.97], "O67": [4.72, 9.78, 11.01], "O68": [9.97, 7.06, 2.67], "O69": [0.77, 10.41, 1.72], "O70": [10.16, 0.51, 8.09], "O71": [6.14, -0.03, 8.81], "O72": [5.58, 7.3, 8.75], "O73": [7.81, 8.03, 4.84], "O74": [7.32, 2.53, 5.41], "O75": [7.0, 8.71, 1.55], "O76": [5.14, 3.16, 1.84], "O77": [10.6, 3.35, 6.96], "O78": [6.58, 9.43, 6.66], "O79": [10.43, 9.32, 10.37], "O80": [1.26, 4.31, 5.27], "O81": [3.6, 2.69, 10.92], "O82": [8.03, 4.54, 6.93], "O83": [9.02, 9.62, 2.91], "O84": [6.49, 1.7, 10.66], "O85": [7.12, 8.82, 10.09], "O86": [5.87, 3.34, 7.69], "O87": [8.47, -0.17, 9.84], "O88": [0.91, 5.44, 2.44], "O89": [8.6, 10.68, 0.28], "O90": [8.11, 2.01, 7.83], "Si91": [10.18, 3.81, 0.02], "Si92": [-0.07, 6.49, 1.67], "Si93": [9.51, 10.56, 10.77], "Si94": [1.86, 4.35, 1.74], "Si95": [8.36, 2.63, 4.15], "Si96": [4.78, 0.11, 7.95], "Si97": [7.03, 5.05, 3.13], "Si98": [7.62, 9.53, 5.4], "Si99": [3.04, 9.82, 10.88], "Si100": [2.33, 9.36, 8.07], "Si101": [9.25, 5.5, 10.38], "Si102": [1.62, 9.0, 1.64], "Si103": [3.32, 7.76, 3.81], "Si104": [7.16, 7.45, 9.27], "Si105": [10.62, 4.28, 5.64], "Si106": [7.31, 3.11, 6.94], "Si107": [6.72, 6.01, -0.08], "Si108": [2.34, 1.04, 9.47], "Si109": [3.94, 2.45, 2.72], "B110": [2.67, 4.69, 4.55]}}, "gap_in_hse06_ev": 4.31, "gap_in_r2scan_ev": 3.32, "levels": [{"charges": "0/−1", "above_valence_edge_in_hse06_ev": 1.53, "below_conduction_edge_in_hse06_ev": 2.78, "above_valence_edge_in_r2scan_ev": 0.93, "notes_on_hse06": ["Here the spin changes on the atoms beside the B, and hardly on the B itself."]}], "vertical_levels": [{"from_charge": "0", "to_charge": "−1", "above_valence_edge_in_hse06_ev": 2.64, "below_conduction_edge_in_hse06_ev": 1.67}, {"from_charge": "−1", "to_charge": "0", "above_valence_edge_in_hse06_ev": 0.16, "below_conduction_edge_in_hse06_ev": 4.15}], "states_in_hse06": [{"charge": "0", "unpaired_electrons": 1, "carriers": "on or beside the defect", "lowest_of_the_charges_tried_at_fermi_levels": "below 1.53 eV", "formation_energy_in_r2scan_ev": 2.84, "bonds_of_the_added_B": "O at 1.36, O at 1.38, N at 1.47 Å", "atoms_with_most_spin": [{"atom": "N28", "spin": 0.81, "from_the_added_atom_angstrom": 2.8, "bonds": "Si at 1.69, Hf at 2.00 Å"}], "other_minima": [{"uncorrected_energy_over_this_in_hse06_ev": 0.36, "unpaired_electrons": 1}], "unpaired_electrons_tried_in_either_method": [1], "starts": {"HSE06": 4, "r²SCAN": 10}, "largest_force_ev_per_angstrom": 0.02, "relaxed_positions_of_atoms_that_moved_over_0.15_angstrom": {"Hf2": [4.44, 4.88, 7.02], "N27": [2.76, 3.66, 3.25], "N28": [2.51, 6.75, 4.66], "O51": [2.95, 4.95, 0.92], "O54": [3.47, 3.95, 5.62], "O63": [2.21, 8.93, 3.13], "O80": [1.25, 4.33, 5.11], "Si94": [1.81, 4.28, 1.92], "Si103": [3.34, 7.94, 3.79], "B110": [2.51, 3.98, 4.66]}}, {"charge": "−1", "unpaired_electrons": 0, "lowest_of_the_charges_tried_at_fermi_levels": "above 1.53 eV", "formation_energy_in_r2scan_ev": 3.77, "correction_included_in_hse06_ev": 0.21, "bonds_of_the_added_B": "O at 1.45, O at 1.51, N at 1.60, N at 1.60 Å", "unpaired_electrons_tried_in_either_method": [0], "starts": {"HSE06": 2, "r²SCAN": 7}, "largest_force_ev_per_angstrom": 0.011, "relaxed_positions_of_atoms_that_moved_over_0.15_angstrom": {"N27": [2.92, 4.04, 3.17], "O43": [3.01, 1.75, 1.82], "O54": [3.59, 4.28, 5.56], "O80": [1.33, 4.54, 5.22], "Si109": [3.9, 2.58, 2.85]}}]}